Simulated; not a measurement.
{"formula": "VCoB3", "space_group": "Cmcm", "property": "vacancy", "of": {"defect": "Co vacancy", "charge": 0}, "method": {"name": "r²SCAN supercell, relaxed in a fixed cell", "program": "dft", "known_error": "In 25 pure metals the vacancy's energy was 0.3 eV from the measured one on average and up to 1.1 eV off; no alloy or metallic compound was checked, and of magnetic compounds only two oxides, whose O vacancies were 0.3 and 0.9 eV too high."}, "notes": ["It is in a supercell of 100 atoms that repeats every 9.4 Å.", "In the compound the chemical potential of Co is at most its element's, and wherever it is lower, the vacancy costs less by as much."], "structure": {"cell": {"a": 2.989, "b": 17.376, "c": 2.965}, "sites": [["V", "4c", 0, 0.0747, 0.25], ["Co", "4c", 0, 0.7959, 0.25], ["B", "4c", 0, 0.3751, 0.25], ["B", "4c", 0, 0.4749, 0.25], ["B", "4c", 0, 0.6797, 0.25]], "relaxed_in": "r²SCAN", "starting_structure": "a calculated one from the Materials Project"}, "values": {"formation_energy_with_its_atom_put_in_its_element_eV": 1.97, "the_same_with_no_atom_moved_eV": 2.13, "element_as": "ferromagnetic fcc Co (space group Fm-3m, lower in r²SCAN than its usual form)", "change_of_net_moment_muB": 0.0}, "ground_state": {"method": "r²SCAN", "program": "dft", "energy_above_hull_meV_per_atom": 0, "magnetic_order": "none"}, "notes_on_the_results": {"notes": ["Relaxing moves the nearest atoms: 7 B by 0.02 Å inwards on average.", "A learned potential (PET-OMat) gave DFT its first guess, and found no other low minimum by pushing the atoms around this vacancy."]}, "run_times": {"this_property": ["The learned potential PET-OMat, relaxations of a supercell with a vacancy (99 atoms, 1 defect position): 30 s on 16 vCPUs (Intel Xeon).", "r²SCAN relaxation in a fixed cell, 2 runs (3×3×3 k-mesh): 85 s (99 atoms, 5 steps) and 88 s (100 atoms, 4 steps) on 16 vCPUs (AMD EPYC).", "r²SCAN single point, 5 runs: from 19 s (10 atoms, 1,800 k-points) to 5.3 min (99 atoms, 180 k-points) on 16 vCPUs (AMD EPYC), summing to 12 min.", "r²SCAN single point (10 atoms, 270 k-points): 12 s on 4 vCPUs (AMD EPYC).", "Together these used 4.0 vCPU-hours.", "Its runs, timed or not, include those on the perfect crystal, but not any shared ones behind its element's energy."]}}